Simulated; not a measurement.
{"formula": "Tl5PS4F2", "space_group": "Amm2", "property": "spin–orbit splittings at the band edges", "method": {"name": "r²SCAN with spin–orbit coupling", "program": "dft", "known_error": "In our tests on 11 semiconductors with no atom heavier than tellurium, r²SCAN's split-off energies were typically 5% under the measured ones (in Carrier and Wei, arXiv:cond-mat/0403409), while its gaps are usually too narrow, and its spin splittings have had only one test against measurement (Sakano et al., arXiv:1205.3005)."}, "notes": ["The bands, and so the gap, were made self-consistent with spin–orbit coupling, with no atom moved.", "Coordinates of k are in the reciprocal axes of the conventional cell.", "The remaining notes are on the crystal's structure and ground state.", "Without spin–orbit coupling, the gap in r²SCAN+rVV10 of a halide of Tl or Pb is typically about 10% too narrow.", "With spin–orbit coupling a gap in r²SCAN+rVV10 is usually too narrow, so it needn't be nearer the real one than the gap without."], "values": {"r²SCAN_gap_without_the_coupling_eV": 1.85, "r²SCAN_gap_with_the_coupling_eV": 1.74, "valence_top_at": "near k = (0, 1, 0.02)", "conduction_bottom_at": "zone-boundary point k = (0.5, 1, 0)", "valence_spin_splitting_meV": 0, "valence_spin_splitting_coefficient_α_eV_Å": "under 0.05", "conduction_spin_splitting_meV": 0, "conduction_spin_splitting_coefficient_α_eV_Å": 0.09}, "structure": {"cell": {"a": 8.167, "b": 9.785, "c": 7.503}, "sites": [["Tl", "2a", 0, 0, 0], ["Tl", "8f", 0.2247, 0.1814, 0.3674], ["P", "2b", 0.5, 0, 0.8982], ["S", "4c", 0.2939, 0, 0.7416], ["S", "4e", 0.5, 0.1712, 0.0558], ["F", "4d", 0, 0.2565, 0.1032]], "relaxed_in": "r²SCAN+rVV10", "starting_structure": "a calculated one from the Alexandria database"}, "ground_state": {"method": "r²SCAN+rVV10", "program": "dft", "energy_above_hull_meV_per_atom": 66, "magnetic_order": "none"}, "notes_on_the_results": {"notes": ["Without the coupling, neither edge is a threefold level that lies clear of the other bands, so no split-off energy is given.", "Spins at the valence edge: the band's two branches lie within 1 meV of each other. Near the zone-boundary point k = (0, 1, 0) they have no splitting that is linear in k, or one with a coefficient under 0.05 eV Å. The fit gives about 0.021, which is too small to be resolved here.", "Spins at the conduction edge: the band's two branches lie within 1 meV of each other. Near the zone-boundary point k = (0.5, 1, 0) they part by 2αk, with a linear coefficient α of 0.09 eV Å along [1 0 0], 0.06 along [0 1 0], and next to nothing at right angles to both. The spins circle round the point at right angles to k, in Rashba's pattern. Their component along any one axis makes up at most 69% of their squared length, with each direction of k weighted by its splitting squared. Rashba's pattern makes up 96% of the spins' squared length, with the same weights."]}, "run_times": {"this_property": ["r²SCAN single point, 2 runs (12 atoms): 11 s (32 k-points) and 15 s (144 k-points) on 4 vCPUs (Intel Xeon).", "r²SCAN single point with band energies, 2 runs (12 atoms, 32 k-points): 15 s (bands at 19 k-points) and 18 s (bands at 53 k-points) on 4 vCPUs (Intel Xeon).", "r²SCAN+SOC single point with band energies (12 atoms, 32 k-points, with a search for the band edges over many further k-points): 40 s on 16 vCPUs (Intel Xeon).", "Together these used 15 vCPU-minutes."]}}